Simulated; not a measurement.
{"formula": "AgAu2Zn", "space_group": "Immm", "property": "relaxed structure and formation energy", "method": {"name": "r²SCAN", "program": "dft", "known_error": "On alloys and other crystals with few anions or none in our tests, it missed measured formation enthalpies by 0.05 eV per atom and volumes by 1.5% on average. Its competing phases and elements may have used any of our builds. Put on one zero, their energies agreed within 0.13 meV per atom in nine of ten, but about one magnetic run in fifty ended in another state."}, "notes": ["The values with spin–orbit coupling rest on a further run, with no atom moved. All the others leave it out.", "The hull is built from a list of measured and predicted phases of these elements, in the same method. Most of those were relaxed by a learned potential and then loosely by DFT, which in a few left the potential's cell as it was.", "In our tests the cohesive energies of 22 transition metals missed by 0.4 eV per atom on average, and a compound carries its elements' errors in proportion.", "The states at the Fermi level are averaged over about 0.1 eV.", "The formation energy is relative to fcc Ag, fcc Au and hcp Zn."], "values": {"formation_energy_eV_per_atom": -0.125, "energy_above_hull_meV_per_atom": 37, "cohesive_energy_eV_per_atom": 2.92, "band_gap_eV": 0.0, "states_at_fermi_level_per_eV_per_atom": 0.29, "unenhanced_sommerfeld_coefficient_mJ_per_K2_per_mol_of_atoms": 0.68, "density_g_per_cm3": 14.15, "volume_Å3_per_atom": 16.64, "magnetic_order": "none", "formation_energy_with_spin_orbit_eV_per_atom": -0.13, "band_gap_with_spin_orbit_eV": 0.0, "states_at_fermi_level_with_spin_orbit_per_eV_per_atom": 0.3, "dimensions_of_bonding": 3, "is_polar": false, "nearest_neighbours_Å": {"Au–Zn": 2.66, "Ag–Zn": 2.83}, "neighbours": {"Ag": "4 Zn at 2.83 Å and 8 Au (4 at 2.89 and 4 at 2.92 Å) [cuboctahedron]", "Au": "4 Zn (2 at 2.66 and 2 at 3.13 Å), 4 Au at 2.85 Å and 4 Ag (2 at 2.89 and 2 at 2.92 Å) [cuboctahedron]", "Zn": "8 Au (4 at 2.66 and 4 at 3.13 Å) and 4 Ag at 2.83 Å [cuboctahedron]"}, "shortest_distances_of_other_pairs_Å": {"Ag–Ag": 3.68, "Zn–Zn": 3.68}, "lowest_mixture_of_other_formulas": [{"formula": "Ag4Au5Zn", "space_group": "P4/mmm", "share_of_atoms": 0.625, "formation_energy_eV_per_atom": -0.11, "structure_is_from": "Alexandria"}, {"formula": "AuZn", "space_group": "P2_13", "share_of_atoms": 0.375, "formation_energy_eV_per_atom": -0.232, "structure_is_by_analogy": true}], "energy_above_that_mixture_meV_per_atom": 31}, "structure": {"cell": {"a": 3.679, "b": 4.312, "c": 8.391}, "sites": [["Ag", "2a", 0, 0, 0], ["Au", "4j", 0.5, 0, 0.2706], ["Zn", "2c", 0.5, 0.5, 0]], "relaxed_in": "r²SCAN", "before_relaxation": {"source": "a calculated one from the Alexandria database", "space_group": "C2/m", "cell": {"a": 9.437, "b": 3.728, "c": 4.351, "beta": 116.1}, "sites": [["Ag", "2a", 0, 0, 0], ["Au", "4i", 0.2316, 0, 0.7306], ["Zn", "2d", 0, 0.5, 0.5]]}}, "notes_on_the_results": {"notes": ["DFT reaches this structure both by itself and after a learned potential has taken the relaxation's first steps. No distortion of lower symmetry was looked for, except any that an order of spins or orbitals brings, so the crystal may be unstable against one.", "The crystal's relaxation began in space group C2/m with 4 atoms in the primitive cell, and ended within 0.03 Å of the higher symmetry of space group Immm.", "The crystal lies 37 meV per atom above another structure of this formula, one built by analogy with a form of CuAgAu₂, in space group P4/mmm. That structure has a formation energy of −0.162 eV per atom and 16.5 Å³ per atom, and is listed with 4 atoms in its primitive cell. On its own mesh of k-points, that structure's gap is zero in r²SCAN.", "The AuZn in the mixture lies 10 meV per atom below a measured form, which is in space group Pm-3m (COD 1510322).", "No lower state came from starting with parallel spins."]}, "run_times": {"relaxation_and_ground_state": ["The learned potential PET-MAD, first guess at the structure, which DFT may not use (4 atoms): 15 s on 4 vCPUs (Intel Xeon).", "r²SCAN single point, 5 runs (4 atoms): from 7 s (128 k-points, spin-polarised) to 12 s (600 k-points, spin-polarised, light settings) on 4 vCPUs (Intel Xeon), summing to 45 s.", "r²SCAN relaxation, 2 runs (4 atoms): 23 s (600 k-points, 16 steps) and 35 s (3,072 k-points, 8 steps) on 16 vCPUs (Intel Xeon).", "r²SCAN relaxation, 2 runs (4 atoms): 10 s (240 k-points, 4 steps) and 11 s (600 k-points, 2 steps) on 4 vCPUs (Intel Xeon).", "r²SCAN single point with band energies (4 atoms, 768 k-points, bands at 485 k-points): 21 s on 4 vCPUs (Intel Xeon).", "r²SCAN single point with density of states (4 atoms, 2,048 k-points): 33 s on 4 vCPUs (Intel Xeon).", "r²SCAN+SOC single point with density of states (4 atoms, 2,048 k-points): 31 s on 16 vCPUs (Intel Xeon).", "Together these used 33 vCPU-minutes."]}}